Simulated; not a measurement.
{"formula": "CaB12H12", "space_group": "C2/c", "property": "lattice thermal conductivity", "of": {"temperature_K": 300}, "method": {"name": "the phonons' Boltzmann equation with three-phonon, four-phonon and isotope scattering, and wave-like tunnelling between branches, on forces from r²SCAN", "program": "The DFT code, and phono3py 4.13, with our own scripts for the force constants, the four-phonon rates and the isotopes' scattering", "known_error": "In our test of r²SCAN near 300 K on 7 crystals with such strongly damped phonons, it was typically a factor of 1.4 from the measured value, and mostly too low. None of those was a metal or a magnet, or held hydrogen. Our first tests had four-phonon rates from the quartic constants alone. With this record's method, on r²SCAN's or r²SCAN+rVV10's forces from the DFT code, 68 crystals' conductivities near 300 K lay a median of 12% above their measured values, and missed them by a factor of 1.3 on average. Most of those have no molecular ion."}, "notes": ["The conductivity is a mean over directions, for the perfect lattice as it is at 0 K, whether or not that survives to this temperature.", "The force constants were fitted to the forces in 70 randomly displaced supercells, with Born charges found by perturbation theory with r²SCAN.", "The strongest bonds set the cubic forces' share, which says little of a loosely held atom.", "The carriers' medians are weighted by the heat that each mode carries, and that of the free path needn't be the product of the other two. These medians follow whichever modes still carry the heat, so more scattering can raise them.", "Branches are counted from the lowest at each wavevector.", "The phonons' mesh has 90 wavevectors, and a listed mode's share of the heat is that of all its equivalent wavevectors together. The modes nearest Γ also stand for the longer waves that the mesh misses, so their shares, and those of the lowest frequencies, depend on the mesh. The four-phonon rates are sampled at random, so the lifetime and share of a mode that is scattered mostly that way can be far off.", "Tunnelling between branches is in the conductivity, and is left out of the shares of the heat and of the medians.", "Hydrogen's zero-point motion is large, and its effect on the force constants is left out. In our test, r²SCAN gave LiH 1.5 times its measured conductivity, and NaH 3 times a pressed pellet's.", "An element's sites are numbered in the order in which the structure lists them.", "Wavevectors q are in the reciprocal axes of the conventional cell. After ≡ comes the shortest equivalent one.", "The remaining notes are on the crystal's structure and ground state.", "The gap in r²SCAN is typically 20 to 30% too narrow, by our tests."], "caution": "Some of these results are doubtful; see the notes after them.", "values": {"conductivity_W_per_m_K": 0.48, "conductivity_by_axis_W_per_m_K": {"a": 0.49, "b": 0.58, "c": 0.37}, "isotopically_pure_conductivity_W_per_m_K": 0.49, "conductivity_in_100_nm_grains_W_per_m_K": 0.47, "conductivity_by_axis_within_one_100_nm_grain_W_per_m_K": {"a": 0.48, "b": 0.56, "c": 0.36}, "frequency_below_which_heat_is_carried_in_100_nm_grains_cm-1": {"50%": 75, "90%": 176}, "percent_of_heat_by_the_lowest_three_branches_in_100_nm_grains": 42, "lattice_thermal_diffusivity_mm2_per_s": 0.3, "isochoric_heat_capacity_MJ_per_m3_K": 1.59, "heat_carriers": {"median_free_path_nm": 1.6, "median_speed_km_per_s": 2.5, "median_lifetime_ps": 0.75, "percent_of_heat_capacity_that_carries_half_the_heat": 1.3}, "frequency_below_which_heat_is_carried_cm-1": {"50%": 73, "90%": 174}, "percent_of_heat_by_frequency_cm-1": {"0 to 25": 11, "25 to 50": 29, "50 to 75": 12, "75 to 100": 16, "100 to 125": 15, "125 to 150": 3, "150 to 175": 4, "175 to 200": 4, "200 to 225": 4, "over 225": 3}, "percent_of_heat_by_branch": {"1": 16, "2": 25, "3": 4, "4": 6, "5": 3, "6": 4, "7 to 150": 42}, "modes_that_carry_the_most_heat": [{"branch": 2, "at": "q = (0, 1/3, 0)", "equivalent_wavevectors": 2, "frequency_cm-1": 24, "speed_km_per_s": 2.8, "lifetime_ps": 7.5, "percent_of_heat": 8.4}, {"branch": 1, "at": "q = (0, 0, 1/3)", "equivalent_wavevectors": 2, "frequency_cm-1": 26, "speed_km_per_s": 2.4, "lifetime_ps": 6.2, "percent_of_heat": 6.3}, {"branch": 2, "at": "q = (0, 0, 1/3)", "equivalent_wavevectors": 2, "frequency_cm-1": 36, "speed_km_per_s": 3.2, "lifetime_ps": 3.1, "percent_of_heat": 5.8}, {"branch": 2, "at": "q = (1/5, 0, 0)", "equivalent_wavevectors": 2, "frequency_cm-1": 34, "speed_km_per_s": 3.4, "lifetime_ps": 2.9, "percent_of_heat": 5.3}, {"branch": 7, "at": "q = (0, 1/3, 0)", "equivalent_wavevectors": 2, "frequency_cm-1": 81, "speed_km_per_s": 4.5, "lifetime_ps": 1.8, "percent_of_heat": 3.4}, {"branch": 10, "at": "q = (0, 2/3, 1/3)", "equivalent_wavevectors": 4, "frequency_cm-1": 119, "speed_km_per_s": 3.6, "lifetime_ps": 1.1, "percent_of_heat": 2.5}, {"branch": 9, "at": "q = (0, 2/3, 1/3)", "equivalent_wavevectors": 4, "frequency_cm-1": 113, "speed_km_per_s": 3.6, "lifetime_ps": 0.9, "percent_of_heat": 2.4}, {"branch": 2, "at": "q = (1/5, 1/3, 0)", "equivalent_wavevectors": 4, "frequency_cm-1": 43, "speed_km_per_s": 3.0, "lifetime_ps": 0.93, "percent_of_heat": 2.2}], "heat_capacity_weighted_anharmonic_linewidth_percent_of_frequency": 6.8, "that_linewidth_without_four_phonon_scattering_percent": 3.5, "cubic_forces_at_classical_thermal_displacements_percent_of_harmonic": 15, "four_phonon_percent_of_heat_carrying_phonons_scattering": 45, "tunnelling_percent_of_conductivity": 51}, "structure": {"cell": {"a": 6.923, "b": 12.484, "c": 10.692, "beta": 90.61}, "sites": [["Ca", "4e", 0, 0.1703, 0.25], ["B", "8f", 0.0371, 0.163, 0.9066], ["B", "8f", 0.083, 0.0486, 0.8133], ["B", "8f", 0.0837, 0.2783, 0.8137], ["B", "8f", 0.1558, 0.2337, 0.6639], ["B", "8f", 0.1586, 0.0917, 0.6622], ["B", "8f", 0.2306, 0.163, 0.7995], ["H", "8f", 0.0679, 0.1628, 0.0167], ["H", "8f", 0.1055, 0.3378, 0.1625], ["H", "8f", 0.1448, 0.3599, 0.8573], ["H", "8f", 0.1481, 0.0309, 0.3612], ["H", "8f", 0.2297, 0.4575, 0.3987], ["H", "8f", 0.2347, 0.2155, 0.3988]], "relaxed_in": "r²SCAN", "starting_structure": "a calculated one from the Materials Project"}, "ground_state": {"method": "r²SCAN", "program": "dft", "energy_above_hull_meV_per_atom": 0, "magnetic_order": "none"}, "notes_on_the_results": {"notes": ["The isotopes' scattering is by Tamura's formula, with each atom's density of modes from our own sum over 6,666 wavevectors, in place of phono3py's widths.", "The four-phonon rates are our own sum of the golden rule. Beside the quartic constants, their amplitude has the cubic ones in second order, which cancel much of the quartic term where stiff bonds swing. Here four-phonon scattering still gives much of the mean linewidth. Small errors in the fitted constants can spoil that cancellation, so the linewidth may be too high, and the conductivity too low.", "Resonances, which the three-phonon rates already count, are subtracted from the four-phonon ones, and a rate that then falls below zero is set to zero.", "The tunnelling is calculated without the isotopes' widths, since Tamura's formula overstates those in this crystal's very narrow bands.", "The conductivity may not be converged, since the mesh of phonons has only 90 wavevectors.", "The conductivity would be 92% higher without four-phonon scattering, and unchanged in the relaxation-time approximation. The rise without four-phonon scattering is more than those collisions' share suggests, partly since it rests on modes with little other scattering, which are sampled coarsely.", "Our own correction for the longest sound waves, which phono3py's mesh samples poorly, gives 9% of the conductivity.", "The grains' walls are taken to scatter every phonon. The conductivity in grains includes 0.25 W/(m K) of tunnelling, which was calculated again with the walls' scattering added to the modes' widths. The values by axis within one grain include tunnelling.", "Tunnelling isn't calculated again for the mean values without four-phonon scattering and with one isotope of each element, but is held at 0.25 W/(m K).", "By the fitted force constants, the lowest optical mode at Γ is 53 cm⁻¹, with 62% of its kinetic energy on B (18% on B5 and 15% on B2), 22% on Ca and 16% on H; and the lowest mode of the waves that double the cell, at the zone-boundary point q = (1, 0, 0) ≡ (0, 1, 0), is 35 cm⁻¹, moving the atoms mostly along a, with 70% of its kinetic energy on B (12% on B2 and 12% on B3) and 23% on Ca. Under 40 cm⁻¹ the fit can be off by tens of cm⁻¹, and can hide a weak instability. A mode can be low because its atoms are heavy, so these shares needn't show which atom is held most loosely.", "At 300 K its phonons are strongly damped. Heat then also shifts their frequencies, which is left out, and can change the value by a third or more.", "In its harmonic spectrum, by frozen waves, a mode at Γ or on the zone's boundary is too soft, beside the calculation's noise, to be sure of its frequency or that it's real."]}, "run_times": {"this_property": ["Drawing of randomly displaced supercells: 10 s on 4 vCPUs (AMD EPYC).", "r²SCAN single point, 74 runs: from 9 s (150 atoms, 6 k-points) to 44 s (250 atoms, 12 k-points) on 16 vCPUs (AMD EPYC), summing to 24 min.", "r²SCAN DFPT permittivity and Born charges with their ground state (50 atoms, 24 k-points, further k-points of its own for the field's response): 22 s on 16 vCPUs (AMD EPYC).", "phono3py and our own script, phonon Boltzmann transport with three-phonon scattering and randomly sampled four-phonon processes, after a fit of force constants to given forces (50 atoms, 90 three-phonon q-points): 46 min on 16 vCPUs (AMD EPYC).", "Together these used 19 vCPU-hours."]}}